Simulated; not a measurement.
{"formula": "BaSrCr2O8", "space_group": "R-3", "property": "infrared spectrum", "method": {"name": "r²SCAN, from the harmonic vibrations at Γ and the Born charges", "program": "dft", "known_error": "In our tests of r²SCAN on 200 measured infrared and Raman lines of 41 crystals, half of the frequencies were within 1.6% and nine in ten within 7%, soft ones worst, but no intensity was compared with a measurement."}, "notes": ["By symmetry, the optical modes are 5Ag + 5Eg, seen in Raman spectra alone; and 6Au + 6Eu, seen in infrared spectra alone.", "Only a few kinds of bond are examined in naming a mode's motion, so it may also stretch others.", "The lines are at their harmonic, transverse frequencies. Stability away from Γ wasn't calculated. Intensities are areas, averaged over directions and for a mole of the formula as it's written. A relative one has the largest as 100, and is null where symmetry forbids the line. Brackets give the direction of the field that is absorbed. Only the main shares of the kinetic energy are given.", "The remaining notes are on the crystal's structure and ground state.", "In a chromate or an alkali metal's vanadate, the gap in r²SCAN can be too wide, as four were by 15 to 23% in our tests."], "values": {"infrared_active_lines": 12, "strongest_line_cm-1": 906, "its_intensity_km_per_mol": 3465, "total_intensity_km_per_mol": 5658, "highest_polar_longitudinal_frequency_cm-1": 984, "lines": [{"frequency_cm-1": 64, "symmetry": "Eu (⊥ c)", "relative_intensity": 1, "raman_active": false, "kinetic_energy": "O 50%, Ba 24%, Sr 22%"}, {"frequency_cm-1": 89, "symmetry": "Au (∥ c)", "relative_intensity": 2, "raman_active": false, "kinetic_energy": "O 52%, Sr 42%"}, {"frequency_cm-1": 97, "symmetry": "Eu (⊥ c)", "relative_intensity": 6, "raman_active": false, "kinetic_energy": "Ba 43%, O 30%, Sr 19%"}, {"frequency_cm-1": 113, "symmetry": "Eg", "relative_intensity": null, "raman_active": true, "kinetic_energy": "O 59%, Cr 41%", "motion": "shifts CrO₄ groups"}, {"frequency_cm-1": 126, "symmetry": "Au (∥ c)", "relative_intensity": 1, "raman_active": false, "kinetic_energy": "Ba 70%"}, {"frequency_cm-1": 142, "symmetry": "Ag", "relative_intensity": null, "raman_active": true, "kinetic_energy": "O 58%, Cr 42%", "motion": "shifts CrO₄ groups"}, {"frequency_cm-1": 159, "symmetry": "Eu (⊥ c)", "relative_intensity": 10, "raman_active": false, "kinetic_energy": "O 49%, Sr 38%"}, {"frequency_cm-1": 164, "symmetry": "Eg", "relative_intensity": null, "raman_active": true, "kinetic_energy": "O 95%", "motion": "turns CrO₄ groups"}, {"frequency_cm-1": 215, "symmetry": "Ag", "relative_intensity": null, "raman_active": true, "kinetic_energy": "O 88%", "motion": "turns CrO₄ groups"}, {"frequency_cm-1": 216, "symmetry": "Au (∥ c)", "relative_intensity": 4, "raman_active": false, "kinetic_energy": "O 61%, Sr 31%", "motion": "turns CrO₄ groups"}, {"frequency_cm-1": 363, "symmetry": "Eu (⊥ c)", "relative_intensity": 0, "raman_active": false, "kinetic_energy": "O 96%", "motion": "bends CrO₄ groups"}, {"frequency_cm-1": 380, "symmetry": "Eg", "relative_intensity": null, "raman_active": true, "kinetic_energy": "O 99%", "motion": "bends CrO₄ groups"}, {"frequency_cm-1": 410, "symmetry": "Au (∥ c)", "relative_intensity": 4, "raman_active": false, "kinetic_energy": "O 78%, Cr 21%", "motion": "bends CrO₄ groups"}, {"frequency_cm-1": 415, "symmetry": "Ag", "relative_intensity": null, "raman_active": true, "kinetic_energy": "O 87%", "motion": "bends CrO₄ groups"}, {"frequency_cm-1": 417, "symmetry": "Eu (⊥ c)", "relative_intensity": 2, "raman_active": false, "kinetic_energy": "O 81%, Cr 19%", "motion": "bends CrO₄ groups"}, {"frequency_cm-1": 425, "symmetry": "Eg", "relative_intensity": null, "raman_active": true, "kinetic_energy": "O 81%, Cr 19%", "motion": "bends CrO₄ groups"}, {"frequency_cm-1": 906, "symmetry": "Eu (⊥ c)", "relative_intensity": 100, "raman_active": false, "kinetic_energy": "O 65%, Cr 35%", "motion": "stretches Cr–O antisymmetrically"}, {"frequency_cm-1": 910, "symmetry": "Au (∥ c)", "relative_intensity": 7, "raman_active": false, "kinetic_energy": "O 95%", "motion": "stretches Cr–O"}, {"frequency_cm-1": 915, "symmetry": "Ag", "relative_intensity": null, "raman_active": true, "kinetic_energy": "O 100%", "motion": "stretches Cr–O symmetrically"}, {"frequency_cm-1": 920, "symmetry": "Eg", "relative_intensity": null, "raman_active": true, "kinetic_energy": "O 66%, Cr 34%", "motion": "stretches Cr–O antisymmetrically"}, {"frequency_cm-1": 935, "symmetry": "Au (∥ c)", "relative_intensity": 25, "raman_active": false, "kinetic_energy": "O 73%, Cr 27%", "motion": "stretches Cr–O antisymmetrically"}, {"frequency_cm-1": 959, "symmetry": "Ag", "relative_intensity": null, "raman_active": true, "kinetic_energy": "O 67%, Cr 33%", "motion": "stretches Cr–O antisymmetrically"}]}, "structure": {"cell": {"a": 5.318, "c": 22.486}, "sites": [["Ba", "3a", 0, 0, 0], ["Sr", "3b", 0, 0, 0.5], ["Cr", "6c", 0, 0, 0.2553], ["O", "6c", 0, 0, 0.3279], ["O", "18f", 0.021, 0.3977, 0.4342]], "relaxed_in": "r²SCAN", "starting_structure": "a calculated one from the Alexandria database"}, "ground_state": {"method": "r²SCAN", "program": "dft", "energy_above_hull_meV_per_atom": 47, "magnetic_order": "none"}, "notes_on_the_results": {"notes": ["The Born charges, as means over directions and each element's atoms, are 2.64 for Ba, 2.91 for Sr, 2.97 for Cr and −1.44 for O. A line's dipole needn't follow from the mean Born charges, since their principal values run from −2.86 to −0.62 for O."]}, "run_times": {"this_property": ["r²SCAN DFPT Γ-point phonons, permittivity and Born charges with their ground state (12 atoms, 49 k-points, further k-points of its own for the field's response): 13 s on 16 vCPUs (AMD EPYC)."]}}